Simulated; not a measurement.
{"formula": "FeAu2ScO6", "space_group": "C2/c", "property": "band gap and magnetic moments under pressure", "method": {"name": "r²SCAN+U (U = 2.5 eV on Fe), from cells of slightly less and more volume with the shape and atoms relaxed, at 0 K", "program": "dft", "known_error": "In our tests of r²SCAN on nine mostly stiff crystals without moments, the gap's dE/d ln V was on average 1.0 eV from the measured one and its dE/dP 7 meV per GPa, though a soft crystal's error per GPa can be many times that, and those tests say nothing of a magnet's slopes."}, "notes": ["The slopes leave out spin–orbit coupling, which can change them.", "The remaining notes are on the crystal's structure and ground state.", "In our tests on oxides, the gap in r²SCAN with a U missed measured ones by 0.5 eV on average, and was about as often too wide as too narrow.", "r²SCAN+U can choose the wrong magnetic order, or give one to a crystal that really has none."], "caution": "Some of these results are doubtful; see the notes after them.", "values": {"gap_slope_with_pressure_meV_per_GPa": 20.1, "gap_slope_with_log_volume_eV": -2.7, "least_direct_gap_slope_with_log_volume_eV": null, "log_moment_slope_with_log_volume": 0.05, "hydrostatic_bulk_modulus_GPa": 134}, "structure": {"cell": {"a": 11.655, "b": 7.42, "c": 5.869, "beta": 104.79}, "sites": [["Fe", "4e", 0, 0.1897, 0.25], ["Au", "8f", 0.243, 0.1354, 0.7395], ["Sc", "4e", 0, 0.6251, 0.25], ["O", "8f", 0.0743, 0.1859, 0.585], ["O", "8f", 0.0869, 0.413, 0.1261], ["O", "8f", 0.1776, 0.1169, 0.2182]], "relaxed_in": "r²SCAN+U (U = 2.5 eV on Fe)", "starting_structure": "a calculated one from the Alexandria database"}, "ground_state": {"method": "r²SCAN+U", "program": "dft", "energy_above_hull_meV_per_atom": 133, "band_gap_eV": 0.96, "band_gap_with_spin_orbit_eV": 0.96, "magnetic_order": "antiferromagnetic"}, "notes_on_the_results": {"notes": ["With 2% less and more volume (steps of 0.02 in ln V), and the shape and atoms relaxed, in the same magnetic order, the pressure changes by +2.78 and −2.58 GPa, which is a bulk modulus of 134 GPa. Each 1% of volume changes a by 0.37%, b by 0.26% and c by 0.52%, and the angles too.", "The r²SCAN+U gap changes by +54 meV when squeezed and by −54 meV when stretched, so dE/d ln V is −2.70 eV and dE/dP is 20.1 meV per GPa.", "The least direct gap changes by +46 meV when squeezed and by −58 meV when stretched. Those make no single slope. The squeezed side alone gives a dE/d ln V of −2.31 eV and the stretched side −2.90, and neither counts as a result.", "The integral of the spin density's size, which is 0.50 μB per atom, changes by −0.12% when squeezed and by +0.10% when stretched, so d ln m/d ln V is 0.05."]}, "run_times": {"this_property": ["r²SCAN+U relaxation in a fixed cell, 7 runs (20 atoms, 168 k-points, spin-polarised): from 52 s (2 steps) to 2.3 min (6 steps) on 16 vCPUs, summing to 13 min.", "r²SCAN+U single point with band energies, 3 runs (20 atoms, 168 k-points, spin-polarised): from 38 s (bands at 45 k-points) to 57 s (bands at 60 k-points) on 16 vCPUs (Intel Xeon), summing to 2.2 min.", "Together these used 4.0 vCPU-hours."]}}